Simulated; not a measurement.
{"formula": "K5OCl", "space_group": "C2/c", "property": "band gap", "method": {"name": "HSE06, without phonons or spin–orbit coupling", "program": "dft", "known_error": "In our tests HSE06 closed several narrow gaps, of up to 0.3 eV, and an optical one of 0.75 eV. A zero can also be false where the real crystal has a lower symmetry."}, "notes": ["The calculation keeps the crystal's symmetry, so it could miss a gap that needs orbitals or charges to order, or atoms to pair."], "values": {"band_gap_eV": 0.0}, "structure": {"cell": {"a": 12.947, "b": 8.818, "c": 10.326, "beta": 113.71}, "sites": [["K", "4e", 0, 0.0718, 0.25], ["K", "8f", 0.0162, 0.2866, 0.9681], ["K", "8f", 0.2233, 0.0207, 0.6157], ["O", "4a", 0, 0, 0], ["Cl", "4e", 0, 0.4381, 0.25]], "relaxed_in": "r²SCAN+rVV10", "starting_structure": "a calculated one from the Alexandria database"}, "ground_state": {"method": "r²SCAN+rVV10", "program": "dft", "energy_above_hull_meV_per_atom": 71, "band_gap_eV": 0.0, "magnetic_order": "none"}, "run_times": {"this_property": ["HSE06 single point with band energies (14 atoms, 32 k-points, bands at 9 k-points): 28 s on 32 vCPUs (AMD EPYC)."]}}